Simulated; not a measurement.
{"formula": "Nb14PtSn", "space_group": "Cmmm", "property": "optical response and colour of a metal", "method": {"name": "r²SCAN", "program": "dft", "known_error": "In our tests on 21 metals, its reflectance near 633 nm missed the measured one by 4 percentage points in the median, but by 19 to 28 in copper, TiN and AuAl₂, and in an earlier test by 38 in VN."}, "notes": ["The spectrum is that of independent particles, without local fields or spin–orbit coupling. The free electrons' damping isn't calculated, but taken as 0.1 eV. The transitions between bands are smeared by 0.1 eV, and their lifetimes, which would smooth peaks and dips, are left out.", "A reflectance is a flat surface's at normal incidence, and the colour is that of its mirror reflection in daylight. They and ε are means over polarisations. The film is free-standing and has that mean ε, and the sunlight is AM1.5G. The sphere is far smaller than the wavelength, and a value for a range is a mean over photon energy.", "The lowest plasmon is taken as the first energy at which ε₁ rises through zero with an ε₂ under 2, or under 5 if that zero is sharp. The strongest peak of energy loss can lie far higher. Over 8 eV ε₁ often grazes zero, so the plasmon can be many eV wide, and another zero could have counted. Its energy hasn't been tested against measurement."], "structure": {"cell": {"a": 6.843, "b": 9.207, "c": 9.137}, "sites": [["Nb", "2a", 0, 0, 0], ["Nb", "2b", 0.5, 0, 0], ["Nb", "4e", 0.25, 0.25, 0], ["Nb", "4f", 0.25, 0.25, 0.5], ["Nb", "8n", 0, 0.2458, 0.2564], ["Nb", "8o", 0.2598, 0, 0.2479], ["Pt", "2c", 0.5, 0, 0.5], ["Sn", "2d", 0, 0, 0.5]], "relaxed_in": "r²SCAN", "starting_structure": "a calculated one from the Alexandria database"}, "values": {"unscreened_plasma_energy_of_free_electrons_eV": 4.38, "least_unscreened_plasma_energy_over_polarisations_eV": 3.59, "polarisation_of_plasmon_and_onset": "along a", "lowest_plasmon_eV": 20.41, "interband_onset_eV": null, "reflectance_percent": {"450 nm": 53, "550 nm": 60, "633 nm": 64, "650 nm": 64}, "permittivity_at_633_nm": {"ε1": -8.1, "ε2": 26}, "interband_ε2": {"0.5 eV": 141, "0.75 eV": 81, "1 eV": 56, "1.25 eV": 40, "1.5 eV": 34, "2 eV": 25, "3 eV": 18, "5 eV": 15}, "plasmonic_quality_−ε1/ε2_at_633_nm": 0.32, "colour_CIELAB": {"L*": 82, "a*": 1, "b*": 6, "C*": 6}, "sunlight_absorbed_by_an_opaque_piece_percent": 33, "daylight_through_a_10_nm_film_percent": 19, "width_of_hyperbolic_range_eV": 0.0, "absorption_of_a_small_sphere_in_water_um2_per_um3": {"400 to 700 nm": 13, "700 to 1350 nm": 3.5}, "mean_interband_ε2_from_800_to_2500_nm": 63}, "ground_state": {"method": "r²SCAN", "program": "dft", "energy_above_hull_meV_per_atom": 50, "magnetic_order": "none"}, "notes_on_the_results": {"notes": ["The free electrons' plasma energy is 4.38 eV (5.4 along a, 3.9 along b and 3.6 along c). The plasmon is given for light polarised along a, where the crystal conducts best. That polarisation's ε₁ first rises through zero at 3.36 eV, but with an ε₂ of 15 that is too damped to count as a plasmon. The lowest zero that is sharp, or has little loss, is the plasmon at 20.41 eV.", "For light polarised along a, the ε₂ of the transitions between bands is already over 1 at 0.3 eV, the lowest energy that is looked at, so no onset is given. A clear window, in which it stays under 1 just above the plasmon, is looked for only where the plasmon lies under 5 eV.", "At 633 nm, depending on the polarisation, it reflects 65% along a, 63% along b and 65% along c, a contrast of 2 points.", "The absorption of a small sphere of it in water has no strong, clear peak between 0.5 and 5 eV, but rises to 34 μm² per μm³ by 5 eV. The sphere's plasmon needs ε₁ near −3.5 and a small ε₂.", "From 3.36 eV to 4.17 eV, ε₁ is negative for one polarisation and positive for another, and that is the widest of several such stretches. But to count as hyperbolic it has to be larger in size than ε₂ in both, and no such range is 0.05 eV wide. Within that stretch it comes nearest at 3.60 eV, where ε is 1.2 + 16i along a, −0.24 + 18i along b and −1.5 + 17i along c."]}, "run_times": {"this_property": ["r²SCAN single point with independent-particle optics (16 atoms, 240 k-points, 120-point k-mesh for the optics, 270 bands, k·p interpolation between the k-points): 74 s on 16 vCPUs (AMD EPYC)."]}}